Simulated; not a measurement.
{"formula": "V6O13", "space_group": "C2/m", "property": "a calculation that gave no result", "of": {"calculation": "a swap", "settings": {"elements": "electronegative"}}, "method": {"name": "a swap, for the crystal as relaxed in r²SCAN+U (U = 1 eV on V)", "program": "dft"}, "notes": ["Those differ slightly, which adds to the error of any difference between the runs, and can by itself fail a check.", "The remaining notes are on the crystal's structure and ground state.", "r²SCAN+U can choose the wrong magnetic order, or give one to a crystal that really has none.", "A U can give moments to a compound with one d electron that really has none, as it does the metal SrVO₃, and VO₂, whose ions really pair."], "caution": "The crystal's structure or ground state is in some doubt; see the notes after the results.", "structure": {"cell": {"a": 11.919, "b": 3.662, "c": 10.144, "beta": 100.83}, "sites": [["V", "4i", 0.0868, 0, 0.6385], ["V", "4i", 0.1474, 0, 0.0019], ["V", "4i", 0.2125, 0, 0.364], ["O", "2a", 0, 0, 0], ["O", "4i", 0.0607, 0, 0.4069], ["O", "4i", 0.1135, 0, 0.8033], ["O", "4i", 0.1772, 0, 0.1987], ["O", "4i", 0.2482, 0, 0.591], ["O", "4i", 0.3196, 0, 0.9991], ["O", "4i", 0.3806, 0, 0.3852]], "relaxed_in": "r²SCAN+U (U = 1 eV on V)", "starting_structure": "a measured one from the Crystallography Open Database"}, "ground_state": {"method": "r²SCAN+U", "program": "dft", "energy_above_hull_meV_per_atom": 0, "magnetic_order": "ferromagnetic", "kind_of_order_is_decided_in_this_method": false}, "notes_on_the_results": {"notes": ["It was stopped before it finished.", "The remaining notes are on the crystal's structure and ground state.", "The magnetic order is undecided, since the lowest states are too close to rank with confidence.", "The crystal comes out as a metal with its U, which suits insulators: a U favours moments, and an order of charges or orbitals that would open a gap can be missed."]}, "run_times": {"this_calculation": ["The learned potential PET-OMat, relaxations of a supercell with an antisite pair, 2 runs (95 atoms): 7.3 min (29 defect positions) and 7.5 min (28 defect positions) on 16 vCPUs.", "r²SCAN+U relaxation in a fixed cell, with its SCF unconverged, 7 runs (95 atoms, 16 k-points, spin-polarised): from 23 min to 3.0 h (24 steps) on 16 vCPUs, summing to 8.8 h.", "r²SCAN+U relaxation in a fixed cell, 22 runs (95 atoms, 16 k-points, spin-polarised): from 3.1 min (6 steps) to 31 min (58 steps) on 16 vCPUs, summing to 5.1 h.", "r²SCAN+U relaxation in a fixed cell, 2 runs (95 atoms, 16 k-points, spin-polarised): 1.8 h (30 steps) and 1.8 h (23 steps) on 16 vCPUs (AMD EPYC).", "r²SCAN+U relaxation in a fixed cell, 2 runs (95 atoms, 16 k-points, spin-polarised): 3.9 h (21 steps) and 4.4 h (26 steps) on 32 vCPUs (AMD EPYC).", "r²SCAN+U relaxation in a fixed cell, unfinished, 2 runs (95 atoms, 16 k-points, spin-polarised): 5.0 h each on 16 vCPUs (AMD EPYC).", "r²SCAN+U relaxation in a fixed cell, unfinished, 2 runs (95 atoms, 16 k-points, spin-polarised): 5.0 h each on 32 vCPUs (AMD EPYC).", "r²SCAN+U single point, 21 runs (spin-polarised): from 10 s (19 atoms, 80 k-points) to 3.4 min (95 atoms, 16 k-points) on 16 vCPUs, summing to 48 min.", "r²SCAN+U single point, 2 runs (95 atoms, 150 k-points, spin-polarised): 7.9 to 9.7 min each on 32 vCPUs (AMD EPYC).", "r²SCAN+U relaxation in a fixed cell, unconverged, 5 runs (95 atoms, 16 k-points, spin-polarised): from 36 min (60 steps) to 57 min (65 steps) on 16 vCPUs (AMD EPYC), summing to 3.8 h.", "r²SCAN+U single point, with its SCF unconverged (95 atoms, 16 k-points, spin-polarised): 20 min on 16 vCPUs (AMD EPYC).", "r²SCAN+U single point, 4 runs (95 atoms, 16 k-points, spin-polarised): 4.9 to 7.1 min each on 16 vCPUs (AMD EPYC), summing to 25 min.", "r²SCAN+U single point (95 atoms, 16 k-points, spin-polarised): 15 min on 32 vCPUs (AMD EPYC).", "Together these used 1134 vCPU-hours."]}}